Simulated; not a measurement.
{"material": "Ag(111) on NbC(001) (rock salt structure)", "family": "metal films on conducting carbides and nitrides", "design": {"metal": "Ag(111)", "substrate": "NbC(001)"}, "interface": "Ag(111) on NbC(001) (rock salt structure)", "metal_structure": "fcc", "model": "A clean film on a clean face, at 0 K. It is strained to a common cell with at least six of its atoms to a layer, and never to a smaller one or a multiple of that, even where the two lattices match, so it usually meets the face at many different sites. The work of adhesion is the work to part them, or twice the metal's surface energy if that is less. The contact angle follows from it by the Young–Dupré equation.", "method": "r²SCAN+rVV10 with PAW at 450 eV, in the DFT code. The learned potential PET-MAD searched for the face's reconstruction and the film's placing, and DFT relaxed the lowest that it found, with the ceramic's lower half held and the film's outer layers rigid. There is no dipole correction. Each material's crystal and surface energy, and an insulator's band edges, were calculated once beforehand, and aren't among this design's timed runs.", "check_against_measurements": {"summary": "The work of adhesion was compared with published wetting, mostly read at second hand (Samsonov 1980, Xiao 1996, Nicholas 1998, Frage 2002, and others). Nearly all is of liquid drops, whose works were divided by 0.78, the median ratio of the liquids' measured tensions to the calculated surface energies. Only six pairs on these crystals were scored, too few for a verdict. Changes between Ag, Cu, Co and Ni on TiN were 0.89 J/m² off, against 1.68 for predicting none. The one change of substrate was 2.7 J/m² off, against a single doubtful angle for Co on ZrN, so the least change is supported only for a change of metal. On TiN and TiC, Ag, Cu, Co and Sn came out 0.5 to 1.2 J/m² too high. Pairs that reacted in the laboratory or were disputed were left out, though some are allowed here, such as Co on TiC. The angle was not scored, and the height is unchecked. Those six are all on the rock salt structure. Two that were found later, Cu on Mo₂C and Ag on Ti₂SnC, were missed by 0.1 and 0.2 J/m². The second was calculated to wet fully, so its value is just twice silver's surface energy. The other structures are unchecked, as are films of Sb, Bi and compounds.", "properties": {"work of adhesion": {"bar": "missed, with an error in a change of 1.30 J/m² where at most 0.45 was allowed, on 4 independent changes where 8 were needed", "least_change_taken_as_resolved": "1.5 J/m²"}}}, "known_limit": "The work to part is the strained film's, while the metal's surface energy is the unstrained one. The contact angle, the cap on the work of adhesion and any interface energy therefore mix the two, and may be biased where the strain changes the film's area by over 5%, as it does in this cell. The size of that bias wasn't calculated.", "work_of_adhesion_J_per_m2": 1.62, "work_to_part_J_per_m2": 1.62, "work_to_part_before_sides_relax_J_per_m2": 1.72, "work_to_part_by_PET_MAD_J_per_m2": 1.01, "given_back_as_sides_relax_J_per_m2": {"film": 0.04, "ceramic": 0.06}, "contact_angle_degrees": 72, "metal_surface_energy_J_per_m2": 1.24, "ceramic_surface_energy_mean_of_both_faces_J_per_m2": 1.97, "first_layer_above_highest_ceramic_atom_angstrom": 2.62, "first_layer_to_nearest_ceramic_atom": {"Ag–Nb": {"least_angstrom": 2.97, "mean_angstrom": 3.04, "film_atoms": 15, "film_atoms_near_the_least": 15, "near_means_within_angstrom": 0.35}, "Ag–C": {"least_angstrom": 2.37, "mean_angstrom": 2.91, "film_atoms": 15, "film_atoms_near_the_least": 4, "near_means_within_angstrom": 0.35}}, "in_the_top_angstrom_of_a_cell_of_the_bare_face": "1 C and 1 Nb", "area_angstrom2": 100.1, "film_principal_strains": [-0.0178, -0.0549], "angle_as_laid_between_film_shortest_in_plane_bond_and_face_shortest_repeat_degrees": 4.4, "k_mesh": [3, 3, 1], "structure_relaxed_by_PET_MAD": {"cell_angstrom": [[3.165, 9.494, 0.0], [-9.494, 3.165, 0.0], [0.0, 0.0, 27.675]], "elements": ["Nb", "Nb", "Nb", "Nb", "Nb", "Nb", "Nb", "Nb", "Nb", "Nb", "C", "C", "C", "C", "C", "C", "C", "C", "C", "C", "Nb", "Nb", "Nb", "Nb", "Nb", "Nb", "Nb", "Nb", "Nb", "Nb", "C", "C", "C", "C", "C", "C", "C", "C", "C", "C", "Nb", "Nb", "Nb", "Nb", "Nb", "Nb", "Nb", "Nb", "Nb", "Nb", "C", "C", "C", "C", "C", "C", "C", "C", "C", "C", "Nb", "Nb", "Nb", "Nb", "Nb", "Nb", "Nb", "Nb", "Nb", "Nb", "C", "C", "C", "C", "C", "C", "C", "C", "C", "C", "Ag", "Ag", "Ag", "Ag", "Ag", "Ag", "Ag", "Ag", "Ag", "Ag", "Ag", "Ag", "Ag", "Ag", "Ag", "Ag", "Ag", "Ag", "Ag", "Ag", "Ag", "Ag", "Ag", "Ag", "Ag", "Ag", "Ag", "Ag", "Ag", "Ag", "Ag", "Ag", "Ag", "Ag", "Ag", "Ag", "Ag", "Ag", "Ag", "Ag", "Ag", "Ag", "Ag", "Ag", "Ag", "Ag", "Ag", "Ag", "Ag", "Ag", "Ag", "Ag", "Ag", "Ag", "Ag", "Ag", "Ag", "Ag", "Ag", "Ag"], "positions_angstrom": [[-4.747, 4.746, 5.676], [-4.747, 7.911, 5.676], [-4.747, 11.076, 5.676], [-1.583, 4.746, 5.676], [-1.583, 7.911, 5.676], [-1.583, 11.076, 5.676], [-7.912, 4.746, 5.676], [1.582, 4.746, 5.676], [1.582, 7.911, 5.676], [-1.583, 1.582, 5.676], [-6.33, 6.328, 5.5], [-6.33, 9.492, 5.5], [3.164, 9.492, 5.5], [-3.165, 6.328, 5.5], [-3.165, 9.492, 5.5], [-6.33, 3.163, 5.5], [-0.001, 3.163, 5.5], [-0.001, 6.328, 5.5], [-0.001, 9.492, 5.5], [-3.165, 3.163, 5.5], [-6.329, 3.164, 7.774], [-6.329, 6.329, 7.774], [-6.329, 9.494, 7.774], [-3.164, 3.164, 7.774], [-3.164, 6.329, 7.774], [-3.164, 9.494, 7.774], [0.0, 0.0, 7.774], [-0.0, 3.164, 7.774], [-0.0, 6.329, 7.774], [-0.0, 9.494, 7.774], [-4.747, 4.747, 7.774], [-4.747, 7.911, 7.774], [-4.747, 11.076, 7.774], [-1.582, 4.747, 7.774], [-1.582, 7.911, 7.774], [-4.747, 1.582, 7.774], [-7.911, 4.747, 7.774], [1.582, 4.747, 7.774], [1.582, 7.911, 7.774], [-1.582, 1.582, 7.774], [-4.744, 4.743, 9.973], [-4.74, 7.91, 9.968], [-4.738, 11.077, 9.97], [-1.587, 4.75, 9.968], [-1.584, 7.918, 9.972], [-4.746, 1.585, 9.976], [-7.906, 4.746, 9.976], [1.584, 4.747, 9.975], [1.581, 7.914, 9.975], [-1.588, 1.583, 9.972], [-6.328, 6.326, 10.04], [-6.328, 9.492, 10.036], [0.001, -0.001, 10.035], [-3.164, 6.328, 10.044], [-3.164, 9.492, 10.047], [-6.328, 3.163, 10.05], [0.001, 3.163, 10.035], [0.001, 6.329, 10.038], [0.001, 9.493, 10.049], [-3.164, 3.164, 10.048], [-6.328, 3.149, 12.169], [-6.325, 6.323, 12.148], [-6.318, 9.491, 12.14], [-3.164, 3.183, 12.167], [-3.164, 6.334, 12.16], [-3.163, 9.482, 12.166], [-9.491, 3.163, 12.139], [-0.011, 3.169, 12.141], [-0.007, 6.337, 12.148], [-0.002, 9.512, 12.165], [-4.747, 4.746, 12.333], [-4.747, 7.909, 12.329], [-4.75, 11.08, 12.33], [-1.581, 4.746, 12.329], [-1.58, 7.912, 12.331], [-1.581, 11.076, 12.341], [-7.914, 4.754, 12.311], [-7.911, 7.911, 12.285], [1.585, 7.902, 12.3], [-1.578, 1.574, 12.327], [-7.29, 16.188, 14.977], [-7.526, 13.473, 14.801], [-4.577, 20.221, 14.646], [-4.754, 17.442, 14.634], [-9.605, 17.643, 14.935], [-9.838, 14.891, 15.002], [-10.057, 12.151, 15.05], [-7.09, 18.914, 15.047], [-11.901, 19.154, 15.037], [-12.113, 16.426, 15.045], [-12.343, 13.682, 14.999], [-9.395, 20.416, 14.928], [-4.942, 14.669, 14.673], [-14.661, 15.105, 14.852], [-11.709, 21.882, 14.981], [-6.371, 17.469, 17.384], [-6.582, 14.715, 17.306], [-6.813, 11.976, 17.23], [-3.879, 18.735, 17.239], [-8.709, 18.965, 17.388], [-8.904, 16.22, 17.388], [-9.102, 13.475, 17.394], [-6.153, 20.222, 17.399], [-11.03, 20.45, 17.424], [-11.231, 17.704, 17.438], [-11.44, 14.955, 17.428], [-8.496, 21.704, 17.406], [-13.582, 19.162, 17.272], [-13.781, 16.428, 17.335], [-13.987, 13.695, 17.398], [-5.444, 18.776, 19.822], [-5.655, 16.033, 19.822], [-5.866, 13.291, 19.822], [-6.077, 10.548, 19.822], [-7.764, 20.253, 19.822], [-7.976, 17.51, 19.822], [-8.186, 14.768, 19.822], [-8.397, 12.025, 19.822], [-10.085, 21.73, 19.822], [-10.296, 18.987, 19.822], [-10.507, 16.244, 19.822], [-10.718, 13.502, 19.822], [-12.617, 20.464, 19.822], [-12.828, 17.721, 19.822], [-13.039, 14.979, 19.822], [-7.272, 16.104, 22.175], [-7.483, 13.361, 22.175], [-4.53, 20.112, 22.175], [-4.741, 17.37, 22.175], [-9.593, 17.58, 22.175], [-9.804, 14.838, 22.175], [-10.015, 12.095, 22.175], [-7.061, 18.846, 22.175], [-11.914, 19.057, 22.175], [-12.124, 16.315, 22.175], [-12.335, 13.572, 22.175], [-9.382, 20.323, 22.175], [-4.952, 14.627, 22.175], [-14.656, 15.049, 22.175], [-11.702, 21.8, 22.175]]}, "structure_relaxed_by_DFT": {"cell_angstrom": [[3.165, 9.494, 0.0], [-9.494, 3.165, 0.0], [0.0, 0.0, 27.675]], "elements": ["Nb", "Nb", "Nb", "Nb", "Nb", "Nb", "Nb", "Nb", "Nb", "Nb", "C", "C", "C", "C", "C", "C", "C", "C", "C", "C", "Nb", "Nb", "Nb", "Nb", "Nb", "Nb", "Nb", "Nb", "Nb", "Nb", "C", "C", "C", "C", "C", "C", "C", "C", "C", "C", "Nb", "Nb", "Nb", "Nb", "Nb", "Nb", "Nb", "Nb", "Nb", "Nb", "C", "C", "C", "C", "C", "C", "C", "C", "C", "C", "Nb", "Nb", "Nb", "Nb", "Nb", "Nb", "Nb", "Nb", "Nb", "Nb", "C", "C", "C", "C", "C", "C", "C", "C", "C", "C", "Ag", "Ag", "Ag", "Ag", "Ag", "Ag", "Ag", "Ag", "Ag", "Ag", "Ag", "Ag", "Ag", "Ag", "Ag", "Ag", "Ag", "Ag", "Ag", "Ag", "Ag", "Ag", "Ag", "Ag", "Ag", "Ag", "Ag", "Ag", "Ag", "Ag", "Ag", "Ag", "Ag", "Ag", "Ag", "Ag", "Ag", "Ag", "Ag", "Ag", "Ag", "Ag", "Ag", "Ag", "Ag", "Ag", "Ag", "Ag", "Ag", "Ag", "Ag", "Ag", "Ag", "Ag", "Ag", "Ag", "Ag", "Ag", "Ag", "Ag"], "positions_angstrom": [[-4.747, 4.746, 5.676], [-4.747, 7.911, 5.676], [-4.747, 11.076, 5.676], [-1.583, 4.746, 5.676], [-1.583, 7.911, 5.676], [-1.583, 11.076, 5.676], [-7.912, 4.746, 5.676], [1.582, 4.746, 5.676], [1.582, 7.911, 5.676], [-1.583, 1.582, 5.676], [-6.33, 6.328, 5.5], [-6.33, 9.492, 5.5], [3.164, 9.492, 5.5], [-3.165, 6.328, 5.5], [-3.165, 9.492, 5.5], [-6.33, 3.163, 5.5], [-0.001, 3.163, 5.5], [-0.001, 6.328, 5.5], [-0.001, 9.492, 5.5], [-3.165, 3.163, 5.5], [-6.329, 3.164, 7.774], [-6.329, 6.329, 7.774], [-6.329, 9.494, 7.774], [-3.164, 3.164, 7.774], [-3.164, 6.329, 7.774], [-3.164, 9.494, 7.774], [0.0, 0.0, 7.774], [0.0, 3.164, 7.774], [0.0, 6.329, 7.774], [0.0, 9.494, 7.774], [-4.747, 4.747, 7.774], [-4.747, 7.911, 7.774], [-4.747, 11.076, 7.774], [-1.582, 4.747, 7.774], [-1.582, 7.911, 7.774], [-4.747, 1.582, 7.774], [-7.911, 4.747, 7.774], [1.582, 4.747, 7.774], [1.582, 7.911, 7.774], [-1.582, 1.582, 7.774], [-4.743, 4.741, 9.966], [-4.743, 7.906, 9.959], [-4.743, 11.071, 9.961], [-1.584, 4.752, 9.96], [-1.584, 7.915, 9.965], [-4.746, 1.582, 9.969], [-7.91, 4.742, 9.967], [1.583, 4.745, 9.967], [1.582, 7.916, 9.967], [-1.583, 1.588, 9.964], [-6.329, 6.324, 10.046], [-6.33, 9.491, 10.04], [0.001, -0.0, 10.04], [-3.164, 6.329, 10.048], [-3.164, 9.492, 10.051], [-6.329, 3.161, 10.052], [0.002, 3.166, 10.042], [0.002, 6.333, 10.047], [0.001, 9.498, 10.053], [-3.163, 3.166, 10.052], [-6.331, 3.136, 12.158], [-6.327, 6.308, 12.145], [-6.323, 9.481, 12.134], [-3.162, 3.189, 12.158], [-3.166, 6.332, 12.153], [-3.169, 9.473, 12.157], [-9.491, 3.161, 12.133], [-0.006, 3.172, 12.138], [-0.006, 6.345, 12.146], [-0.001, 9.52, 12.157], [-4.746, 4.745, 12.259], [-4.749, 7.913, 12.254], [-4.751, 11.083, 12.256], [-1.581, 4.743, 12.254], [-1.585, 7.91, 12.258], [-1.583, 11.074, 12.265], [-7.915, 4.755, 12.245], [-7.912, 7.912, 12.222], [1.585, 7.904, 12.235], [-1.578, 1.573, 12.258], [-7.281, 16.22, 14.953], [-7.521, 13.497, 14.769], [-4.556, 20.24, 14.616], [-4.744, 17.467, 14.586], [-9.605, 17.679, 14.912], [-9.832, 14.934, 14.984], [-10.03, 12.188, 15.033], [-7.06, 18.944, 15.027], [-11.907, 19.179, 15.008], [-12.123, 16.442, 15.012], [-12.334, 13.693, 14.957], [-9.379, 20.433, 14.898], [-4.945, 14.704, 14.661], [-14.652, 15.137, 14.832], [-11.699, 21.907, 14.953], [-6.369, 17.484, 17.356], [-6.583, 14.733, 17.282], [-6.812, 11.993, 17.207], [-3.876, 18.747, 17.215], [-8.704, 18.976, 17.34], [-8.901, 16.233, 17.346], [-9.102, 13.488, 17.36], [-6.153, 20.235, 17.374], [-11.029, 20.458, 17.385], [-11.23, 17.714, 17.392], [-11.441, 14.965, 17.384], [-8.494, 21.716, 17.36], [-13.579, 19.171, 17.258], [-13.78, 16.434, 17.319], [-13.988, 13.701, 17.36], [-5.438, 18.759, 19.757], [-5.649, 16.017, 19.757], [-5.86, 13.274, 19.757], [-6.071, 10.532, 19.757], [-7.759, 20.236, 19.757], [-7.97, 17.494, 19.757], [-8.181, 14.751, 19.757], [-8.392, 12.008, 19.757], [-10.079, 21.713, 19.757], [-10.29, 18.97, 19.757], [-10.501, 16.228, 19.757], [-10.712, 13.485, 19.757], [-12.611, 20.447, 19.757], [-12.822, 17.704, 19.757], [-13.033, 14.962, 19.757], [-7.266, 16.087, 22.11], [-7.478, 13.344, 22.11], [-4.524, 20.096, 22.11], [-4.735, 17.353, 22.11], [-9.587, 17.564, 22.11], [-9.798, 14.821, 22.11], [-10.009, 12.079, 22.11], [-7.056, 18.83, 22.11], [-11.908, 19.041, 22.11], [-12.119, 16.298, 22.11], [-12.33, 13.555, 22.11], [-9.376, 20.306, 22.11], [-4.946, 14.61, 22.11], [-14.65, 15.032, 22.11], [-11.697, 21.783, 22.11]]}, "run_times": ["search of a film's placings with PET-MAD (140 atoms): 66 s on 16 vCPUs (AMD EPYC).", "r²SCAN+rVV10 relaxation of a slab, 5 runs (60 to 140 atoms): 64 to 377 s each on 16 vCPUs (AMD EPYC)."]}